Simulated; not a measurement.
{"formula": "CaCoIrAs2", "space_group": "I-4m2", "property": "band gap", "method": {"name": "HSE06, without phonons or spin–orbit coupling", "program": "dft", "known_error": "In our tests HSE06 closed several narrow gaps, of up to 0.3 eV, and an optical one of 0.75 eV. A zero can also be false where the real crystal has a lower symmetry."}, "notes": ["The run keeps the crystal's symmetry, so it could miss a gap that needs orbitals or charges to order.", "The remaining notes are on the crystal's structure and ground state.", "r²SCAN puts the magnetic metals Cr, Fe and Co too low in energy beside many of their compounds, so one that has been made can seem unstable, most of all where that element is among its competing phases."], "caution": "The crystal's structure or ground state is in some doubt; see the notes after the results.", "structure": {"cell": {"a": 4.111, "c": 10.451}, "sites": [["Ca", "2a", 0, 0, 0], ["Co", "2c", 0, 0.5, 0.25], ["Ir", "2d", 0, 0.5, 0.75], ["As", "4e", 0, 0, 0.3696]], "relaxed_in": "r²SCAN", "starting_structure": "a calculated one from the Alexandria database"}, "values": {"band_gap_eV": 0.0}, "ground_state": {"method": "r²SCAN", "program": "dft", "energy_above_hull_meV_per_atom": 98, "band_gap_eV": 0.0, "band_gap_with_spin_orbit_eV": 0.0, "magnetic_order": "antiferromagnetic"}, "notes_on_the_results": {"notes": ["The remaining notes are on the crystal's structure and ground state.", "Only some starts reach its moments, and DFT often gives such a metal moments that the real one lacks, so this one's may not be real."]}, "run_times": {"this_property": ["HSE06 single point with band energies (10 atoms, 90 k-points, bands at 13 k-points, spin-polarised): 61 s on 16 vCPUs (AMD EPYC).", "HSE06 single point (10 atoms, 90 k-points, spin-polarised): 35 s on 16 vCPUs (AMD EPYC).", "Together these used 26 vCPU-minutes."]}}